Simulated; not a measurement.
{"property": "adsorption energy", "adsorbate": "Zr(MeCp)2Me(OMe)", "adsorbate_name": "methoxo(methyl)bis(methylcyclopentadienyl)zirconium", "adsorbate_formula": "C14H20OZr", "surface": "bare Cu(111)", "series": ["Adsorption of compounds of Zr on bare Cu(111), changing the ligands", "Adsorption of Zr(MeCp)2Me(OMe) on the metals, nitrides and oxides that meet in selective deposition, changing the surface"], "definition": "The energy of the slab with one adsorbate, less those of the relaxed clean slab and the free adsorbate, so that a negative one means binding. It has no zero-point, thermal or spin–orbit term.", "method": "Plane-wave PAW DFT, with a dipole correction and Gaussian smearing of 0.2 eV, extrapolated to none. r²SCAN+rVV10 relaxed the slabs at a cutoff of 570 eV with a shifted 2×2 mesh, and their energies are single points with a shifted 3×3 mesh. rev-vdW-DF2 and vdW-DF2 each relaxed the lowest structure and its references again, with no search of its own (so a looser form may be lower in it) and with the slab scaled to its own lattice, at 510 eV (570 for vdW-DF2). The free adsorbate is in a box, at Γ with 0.01 eV of smearing, relaxed from a conformer that the learned potential OrbMol chose. The DFT code's cutoffs are the middle of a smooth edge, and its single points have its search for lower electronic states. The slab's runs have no spin.", "slab": "The slab was cut from the bulk crystal, with 4 atomic layers. The lowest 2 are held at the bulk's places. Its pattern was then repeated in a wider cell. Its cell has 108 Cu, and one adsorbate on one side, which is 0.67 per nm².", "search": "The learned potential PET-MAD with D3 and another learned potential proposed poses from 240 starts and 48 further moves. DFT took a few steps in 14 trials, and went on to relax 4. The search was for the whole molecule, and didn't look for its reactions, whose products may lie much lower. A further search with PET-MAD, from 80 more starts, let the molecule's ligands slip on its metal, and DFT's trials include its best whole poses. Starts were put in contact, so a barrier may lie between the gas and a structure here.", "known_errors": "Against 16 measured energies of NH₃ and small organic molecules on Cu, Ag, Au and Pt, r²SCAN+rVV10 failed our check. It missed them by 0.22 eV on average (31% of their mean), always binding too strongly, and changes between like cases by 0.22 eV (42%). The other methods' errors in the energies were 11% in rev-vdW-DF2, 34% in vdW-DF2 and 55% in RPBE (4 cases). None of those adsorbates had Zr. Against the RPA on its own structures, on Cu, Ru, Mo and TiN, r²SCAN+rVV10 bound molecules more strongly by 0.42 eV on average (44%, in 38 cases), and atoms and radicals by 0.45 eV (12%, in 17). rev-vdW-DF2 did so by 21% and 13%. In 70 random cases, two searches that were at least as thorough as this one differed by over 0.05 eV in five (by up to 1.2 eV, or about 50%), and in a sixth only one of them found a minimum with the molecule whole. So a lower structure is missed in a few per cent or more. In 25 cases, 1.3 to 2 times the area moved the energy by 0.02 eV on average (1%), and 0.19 at most. On ten metallic faces two more held layers moved CO's and O's energies by 0.06 eV on average (2%), and by 0.13 at most.", "adsorption_energy_eV": {"r²SCAN+rVV10": -1.21, "rev-vdW-DF2": -0.93, "vdW-DF2": -0.73}, "agreement": "The 3 functionals agree on the sign. They span 0.48 eV, or 40% of r²SCAN+rVV10's value.", "log10_of_the_desorption_rate_per_s": {"about": "Only an estimate, which takes the binding energy for the barrier. Its prefactor of 1e16 per second is assumed, and could be off by two or three powers of ten. Each 0.1 eV of error in the energy is about another, and r²SCAN+rVV10 mostly binds too strongly, so the true rate is probably higher, and may lie outside the range. A reaction may come first.", "150 °C": {"r²SCAN+rVV10": 2, "range_over_the_functionals": [2, 7]}, "300 °C": {"r²SCAN+rVV10": 5, "range_over_the_functionals": [5, 10]}}, "in_r²SCAN+rVV10": {"geometry": {"about": "A bond here is a distance within 0.4 Å of the sum of two covalent radii, or 0.3 Å with H.", "binding": "1 of its C is bonded to 1 Cu of the surface.", "bonds_to_the_surface": {"adsorbate C (which had bonds to 3 H and 1 Zr) to surface Cu": {"ang": [2.44], "bond_index_ICOBI": [0.1]}}, "height_of_its_lowest_C_over_the_outermost_Cu_ang": 2.51, "its_most_changed_bonds_free_and_adsorbed_ang": {"Zr–C": [[2.286, 2.318], [2.519, 2.496], [2.523, 2.508], [2.551, 2.536]], "C–H": [[1.094, 1.11], [1.089, 1.096], [1.096, 1.102], [1.09, 1.095]]}, "largest_move_in_the_slab_but_for_H_ang": {"Cu": 0.08}, "shortest_distance_to_its_periodic_images_ang": 5.85}, "parts_of_the_energy_eV": {"straining_the_slab": 0.03, "straining_the_adsorbate": 0.13, "between_its_periodic_images_without_the_slab": -0.01, "joining_the_two_in_those_shapes": -1.36}, "rVV10's_term_within_the_whole_eV": -0.76, "bader_charges_e": {"net_on_the_adsorbate's_atoms": 0.05, "at_its_closest_bonds_before_and_after": {"adsorbate C (which had bonds to 3 H and 1 Zr)": [-0.43, -0.47], "surface Cu": [-0.03, 0.1]}}, "dipole_of_the_free_adsorbate_debye": 1.72, "work_function_clean_and_covered_eV": [4.94, 3.88], "d_band_centre_of_the_clean_site_from_the_fermi_level_eV": {"Cu": -2.6}, "structure": {"about": "In Å, from the slab's nearest atom, with z along the outward normal.", "cell_ang": [[13.081, 0.0, 0.0], [-6.541, 11.329, 0.0], [0.0, 0.0, 30.0]], "adsorbate": ["Zr -0.97 -0.66 4.36", "C -2.76 0.55 5.63", "C -3.13 0.74 4.27", "C -4.34 0.19 3.59", "C -2.13 1.53 3.68", "C -1.16 1.87 4.67", "C -1.57 1.28 5.88", "H -3.33 -0.01 6.36", "H -4.09 -0.26 2.63", "H -5.07 0.98 3.40", "H -4.82 -0.58 4.20", "H -2.11 1.85 2.64", "H -0.28 2.47 4.51", "H -1.05 1.35 6.82", "C -0.23 -2.69 5.68", "C 0.73 -2.57 4.65", "C 0.96 -3.52 3.51", "C 1.43 -1.36 4.88", "C 0.91 -0.74 6.04", "C -0.13 -1.57 6.53", "H -0.94 -3.50 5.78", "H 1.14 -4.53 3.87", "H 1.82 -3.22 2.92", "H 0.10 -3.57 2.84", "H 2.24 -0.98 4.26", "H 1.25 0.18 6.47", "H -0.72 -1.39 7.41", "C 0.19 -0.10 2.43", "H 0.73 -1.01 2.14", "H -0.72 0.08 1.83", "H 0.84 0.77 2.48", "C -2.81 -3.14 3.27", "O -2.13 -1.95 3.49", "H -2.37 -3.68 2.41", "H -3.86 -2.96 3.04", "H -2.75 -3.80 4.14"], "nearest_atoms_of_the_slab": ["Cu 0.00 0.00 0.00", "Cu -2.19 -3.79 -0.08", "Cu 2.19 -1.28 -0.10", "Cu -2.21 1.26 -0.10", "Cu -4.38 -0.01 -0.07", "Cu -2.21 -1.27 -0.09", "Cu -0.01 -2.55 -0.10", "Cu 2.19 1.27 -0.09", "Cu 2.17 -3.79 -0.08", "Cu -4.38 -2.53 -0.08", "Cu -0.01 2.54 -0.09", "Cu -0.01 -5.05 -0.08", "Cu -2.19 3.77 -0.08", "Cu -4.38 -5.04 -0.08", "Cu -4.38 2.52 -0.07", "Cu -2.19 -6.30 -0.07", "Cu -6.55 1.25 -0.07", "Cu -6.55 -1.27 -0.07"]}}, "as_the_other_functionals_relaxed_it": {"rev-vdW-DF2": {"lattice_longer_by_percent": 1.3, "binding": "Its H is near enough to the surface's Cu for a long or partial bond.", "distance_from_its_H_to_Cu_ang": 2.06}, "vdW-DF2": {"lattice_longer_by_percent": 5.4, "binding": "Its H is near enough to the surface's Cu for a long or partial bond.", "distance_from_its_H_to_Cu_ang": 2.28}}, "orbital_levels_from_the_vacuum_eV": {"about": "An empty level within 1.2 eV of the vacuum is left out.", "r²SCAN+rVV10": {"free_adsorbate": {"highest_filled": -5.35}}}, "runs_below": "They are those on the slab with its adsorbate, and any that ran out of memory. The references' had like inputs, and are left out with their warnings. The first steps were stopped after six on purpose, which the DFT code can call a failure.", "run_times": ["relaxations with a learned potential, and not DFT (144 atoms): 33 s on one shared H100.", "search for poses with the learned potential PET-MAD-S 1.6.0 and D3, 2 runs (144 atoms): 1,792 to 1,944 s each on 16 vCPUs (AMD EPYC, Intel Xeon).", "r²SCAN+rVV10 first steps from several poses in the DFT code, 4 runs (144 atoms): 1,697 to 3,208 s each on 8 vCPUs (AMD EPYC, Intel Xeon).", "r²SCAN+rVV10 relaxation, 6 runs (144 atoms): 1,833 to 5,780 s each on 8 vCPUs (AMD EPYC, Intel Xeon).", "r²SCAN+rVV10 single point, 3 runs (144 atoms): 455 to 1,148 s each on 16 vCPUs (AMD EPYC, Intel Xeon).", "rev-vdW-DF2 relaxation (144 atoms): 1,300 s on 8 vCPUs (AMD EPYC).", "rev-vdW-DF2 single point (144 atoms): 74 s on 32 vCPUs (AMD EPYC).", "run in the DFT code that needed more memory: 259 s on 8 vCPUs (AMD EPYC).", "vdW-DF2 relaxation (144 atoms): 1,134 s on 16 vCPUs (AMD EPYC).", "vdW-DF2 single point (144 atoms): 207 s on 32 vCPUs (AMD EPYC)."]}